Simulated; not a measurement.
{"formula": "Ca2AgBiS4", "space_group": "Fmm2", "property": "spin–orbit splittings at the band edges", "method": {"name": "r²SCAN with spin–orbit coupling", "program": "dft", "known_error": "In our tests on 11 semiconductors with no atom heavier than tellurium, r²SCAN's split-off energies were typically 5% under the measured ones (in Carrier and Wei, arXiv:cond-mat/0403409), while its gaps are usually too narrow, and its spin splittings have had only one test against measurement (Sakano et al., arXiv:1205.3005)."}, "notes": ["The bands, and so the gap, were made self-consistent with spin–orbit coupling, with no atom moved.", "Coordinates of k are in the reciprocal axes of the conventional cell.", "The remaining notes are on the crystal's structure and ground state.", "The ground state's two gaps alone don't show whether spin–orbit coupling has inverted the bands.", "r²SCAN puts Cu's and Ag's filled d levels too high, so such a compound's gap is typically 0.6 to 1.1 eV too narrow, and can close.", "With spin–orbit coupling a gap in r²SCAN is usually too narrow, unless the bands are inverted, so it needn't be nearer the real one than the gap without."], "caution": "Some of these results are doubtful; see the notes after them.", "structure": {"cell": {"a": 8.003, "b": 11.466, "c": 8.03}, "sites": [["Ag", "4a", 0, 0, 0], ["Ca", "8b", 0.25, 0.25, 0.2178], ["Bi", "4a", 0, 0, 0.4846], ["S", "8c", 0, 0.2459, 0.4687], ["S", "8d", 0.2394, 0, 0.7117]], "relaxed_in": "r²SCAN", "starting_structure": "a calculated one from the Alexandria database"}, "values": {"r²SCAN_gap_without_the_coupling_eV": 0.94, "r²SCAN_gap_with_the_coupling_eV": 0.26, "valence_top_at": "near k = (0.97, 0.01, 0.01)", "conduction_bottom_at": "near k = (0.93, 0.01, 0)", "valence_spin_splitting_meV": 24, "valence_spin_splitting_coefficient_α_eV_Å": 0.55, "conduction_spin_splitting_meV": 310, "conduction_spin_splitting_coefficient_α_eV_Å": 3.2}, "ground_state": {"method": "r²SCAN", "program": "dft", "energy_above_hull_meV_per_atom": 13, "magnetic_order": "none"}, "notes_on_the_results": {"notes": ["In so narrow a gap the coupling may have inverted the bands, which this calculation doesn't check.", "r²SCAN's gap with the coupling, 0.26 eV, is well under HSE06's with spin–orbit coupling, 0.59, which can make the spin splittings many times too large.", "Without the coupling, the conduction edge at the zone-boundary point k = (1, 0, 0) has three levels within 1.30 eV. With it, the second pair of levels there lies 1.22 eV higher than the first, and the third 2.08 eV higher. The closest fit to one threefold level has a split-off energy of 1.40 eV. That doesn't count as a value, since levels so far apart may be unrelated, and fit by chance.", "Without the coupling, the valence edge isn't a threefold level that lies clear of the other bands, so it gets no split-off energy.", "Spins at the valence edge: the band's two branches lie 24 meV apart. The edge lies 0.026 Å⁻¹ from the zone-boundary point k = (1, 0, 0), where time reversal makes them meet, and 6.3 meV higher than the band there. Near that point they part by 2αk, with a linear coefficient α of 0.55 eV Å along [1 0 0], 0.11 along [0 1 0], and next to nothing at right angles to both. The spins keep mostly to one axis, along [0 1 0]. Their component along it makes up 98% of their squared length, with each direction of k weighted by its splitting squared. Rashba's pattern makes up 36% of the spins' squared length, with the same weights.", "Spins at the conduction edge: the band's two branches lie 310 meV apart. The edge lies 0.055 Å⁻¹ from the zone-boundary point k = (1, 0, 0), where time reversal makes them meet, and 109 meV lower than the band there. Near that point they part by 2αk, with a linear coefficient α of 3.17 eV Å along [1 0 0], 0.97 along [0 1 0], and next to nothing at right angles to both. The spins keep mostly to one axis, along [0 1 0]. Their component along it makes up 99% of their squared length, with each direction of k weighted by its splitting squared. But the spin–orbit field that splits the branches keeps less to one axis than the spins do, since they follow it more fully along some axes than along others. The field's share, which is the largest α² over the sum of α² along α's three principal axes, is 91%, and counts as the overall share. Rashba's pattern makes up 61% of the spins' squared length, with the same weights."]}, "run_times": {"this_property": ["r²SCAN+SOC single point with band energies (8 atoms, 75 k-points, with a search for the band edges over many further k-points): 32 s on 16 vCPUs (AMD EPYC)."]}}